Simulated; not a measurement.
{"formula": "CsAgUTe3", "space_group": "Cmcm", "property": "electric field gradients and quadrupole couplings", "method": {"name": "r²SCAN+rVV10", "program": "dft", "known_error": "In our tests on 74 crystals, none a known magnet or with a U, 83 quadrupole couplings lay typically 10% from the measured ones, but small ones can be far off, and in four salts with nearly degenerate d orbitals Fe's Mössbauer splittings were mostly 1.6 to 3 times too large."}, "notes": ["The gradients are for atoms at rest. Vzz is the tensor's principal value of largest size. A coupling is the size of eQVzz/h, for the isotope's tabulated quadrupole moment Q (Stone, IAEA, INDC(NDS)-0833, 2021). A site's number counts its element's sites in the structure's order.", "Spin–orbit coupling is left out, which can move the gradients at and beside U and Te. In our tests it moved some heavy elements' by next to nothing, and Bi's in Bi₂Se₃ by over half.", "The gradients are those of the magnetic state, whose order, uneven filling of the orbitals or slight distortion can give a site a gradient or an asymmetry that the structure's symmetry forbids. Where it makes a site's atoms differ, the largest is given. An NQR line leaves out the hyperfine field of that order, which would split it.", "The remaining notes are on the crystal's structure and ground state.", "A partly filled 5f shell has several states in r²SCAN, and a calculation can end in one that is up to 0.1 eV per atom above the lowest, with another gap and another ranking of the magnetic orders.", "The ground state's moments on uranium are the spins alone, without the orbital moments that spin–orbit coupling brings. The real moments on uranium, and their order, may be quite different, or they may vanish.", "With moments on an open 5f shell, the gap in r²SCAN+rVV10 was typically one to two thirds of HSE06's in our tests, both without spin–orbit coupling, which may narrow them.", "With spin–orbit coupling a gap in r²SCAN+rVV10 is usually too narrow, so it needn't be nearer the real one than the gap without.", "r²SCAN+rVV10 can choose the wrong magnetic order, or give one to a crystal that really has none."], "caution": "Some of these results are doubtful; see the notes after them.", "values": {"sites": {"Cs": {"Vzz_1e21_V_per_m2": 3.88, "asymmetry": 0.19, "Vzz_axis": "along a", "isotope": "133Cs", "quadrupole_coupling_size_MHz": 0.322, "highest_NQR_line_MHz": 0.069}, "Ag": {"Vzz_1e21_V_per_m2": -1.71, "asymmetry": 0.57}, "U": {"Vzz_1e21_V_per_m2": null}, "Te1": {"Vzz_1e21_V_per_m2": 11.7, "asymmetry": 0.97}, "Te2": {"Vzz_1e21_V_per_m2": 16.0, "asymmetry": 0.37}}}, "structure": {"cell": {"a": 4.455, "b": 16.588, "c": 11.584}, "sites": [["Cs", "4c", 0, 0.2522, 0.25], ["Ag", "4c", 0, 0.5405, 0.25], ["U", "4a", 0, 0, 0], ["Te", "4c", 0, 0.938, 0.25], ["Te", "8f", 0, 0.3738, 0.5452]], "relaxed_in": "r²SCAN+rVV10", "starting_structure": "a calculated one from the Open Quantum Materials Database"}, "ground_state": {"method": "r²SCAN+rVV10", "program": "dft", "energy_above_hull_meV_per_atom": 0, "magnetic_order": "antiferromagnetic"}, "notes_on_the_results": {"notes": ["In 10²¹ V/m², Vzz comes out as +16.4 (asymmetry 0.05) at U. That isn't given as a value, since the f shell may be partly filled, and this calculation can't be relied on for which of its orbitals are filled.", "Where the asymmetry is near 1, Vzz's sign and axis say little.", "The remaining notes are on the crystal's structure and ground state.", "The ground state's band edges weren't searched for again with spin–orbit coupling, so its gap with that may be too wide."]}, "run_times": {"this_property": ["r²SCAN+rVV10 single point with electric field gradients, with its SCF unconverged (24 atoms, 48 k-points, spin-polarised): 7.5 min on 16 vCPUs (AMD EPYC).", "r²SCAN+rVV10 single point with electric field gradients (24 atoms, 48 k-points, spin-polarised): 8.0 min on 32 vCPUs (AMD EPYC).", "Together these used 6.3 vCPU-hours."]}}